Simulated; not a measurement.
{"formula": "AuSn", "space_group": "P6_3/mmc", "property": "core-level shift in X-ray photoemission", "of": {"line": "Sn 3d", "reference": "white tin, in space group 141"}, "method": {"name": "r²SCAN without spin–orbit coupling, with a core electron lifted to the Fermi level on one atom in a supercell of 72 atoms, and the valence electrons relaxed (ΔSCF). Our own script subtracts the reference crystal's result", "program": "VASP 6.6.1", "known_error": "In our tests on 43 lines of metals it missed the measured shifts by 0.3 eV on average, and Pd's and Pt's in intermetallics were about 0.6 too high."}, "notes": ["A positive shift is a higher binding energy than the reference's. The initial-state part is from the level's depth in the ground state, and the screening part is positive where the hole is screened less well than in the reference. Satellites, vibrations and surfaces are left out.", "The level's depth is from the crystal's own cell, and the screening part from two runs of the supercell with the same settings, with the hole and without. There the hole's atom is a species of its own, and the others may have softer PAW files.", "The reference was calculated at its measured structure."], "structure": {"cell": {"a": 4.355, "c": 5.602}, "sites": [["Au", "2a", 0, 0, 0], ["Sn", "2c", "1/3", "2/3", 0.25]], "relaxed_in": "r²SCAN", "starting_structure": "a measured one from the Crystallography Open Database"}, "values": {"binding_energy_from_the_fermi_level_eV": 485.21, "binding_energy_shift_eV": 0.31, "initial_state_part_eV": 0.21, "screening_part_eV": 0.09, "counted_from": "the Fermi level", "reference_counted_from": "the Fermi level"}, "ground_state": {"method": "r²SCAN", "program": "our DFT code", "energy_above_hull_meV_per_atom": 0, "magnetic_order": "none"}, "run_times": {"this_property": ["VASP, r²SCAN ground state with its core levels, 2 runs: 51 s (2 atoms, 4,320 k-points) and 86 s (4 atoms, 2,700 k-points) on 16 vCPUs (AMD EPYC).", "VASP, r²SCAN ΔSCF core-level binding energy from a ground state and a core-hole run, 2 runs (3×3×3 k-mesh): 2.8 min (32 atoms) and 11 min (72 atoms) on 16 vCPUs.", "Together these used 4.3 vCPU-hours.", "Its runs, timed or not, include those on its reference."]}}